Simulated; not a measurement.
{"material": "amorphous Zr₇₁Sr₂₀Hf₉ oxide", "family": "amorphous high-κ oxides", "design": {"base": "Zr", "second": "Sr", "second_percent": 20, "third": "Hf", "third_percent": 9, "fourth": null, "fourth_percent": 0, "nitrogen": 0}, "nominal_atomic_percent": {"Hf": 3.21, "O": 64.29, "Sr": 7.14, "Zr": 25.36}, "method": "The learned potential PET-MAD-S 1.6 cooled 6 melts of about 98 atoms (starting temperature 3800 to 4100 K) at 83 to 260 K/ps, with its pressure corrected to DFT's, to 45% of their starting temperature, and then to 300 K in a few ps. r²SCAN+rVV10 then relaxed each glass's atoms and volume at 0 K. Springs kept the hot anions from pairing. So fast a quench leaves more disorder than a real glass has, and the composition may really crystallise or unmix. VASP then calculated the cells in r²SCAN+rVV10 at one k-point, without spin. A cell counts as relaxed if no force is over 0.15 eV/Å. A learned potential proposes how the ions follow a strain or a field, and directions in which it slides are pinned. That can leave one cell's modulus a fifth too high. The moduli are Voigt's averages, an upper bound. Neighbours are counted within 1.32 times the cation's usual distance to its three nearest anions, and their means are over the cations. The mean bond length averages each kind of bond's median. The formation energy is from the elements' crystals and molecules, whose runs had their own cutoff and k-meshes, with no correction. The electrons' responses are plain r²SCAN's. The spectrum is of independent electrons on a finer mesh, with the empty bands raised by HSE06's shift. Tauc's line is fitted where α is 30,000 to 200,000 per cm, and no gap is given where it ends well below the cells' lowest transitions. The index is at 633 nm, from ε∞ in a finite field, with that spectrum's dispersion.", "check_against_measurements": {"summary": "Against measurements on dense films and bulk glasses of oxides and oxynitrides, this method's mean error, and its root-mean-square error in a change, were: density 1% low and 5% (45 cases); Young's modulus 18% low and 21% (29 cases); index 1% high and 3% (34 cases); dielectric constant κ 3% low and 37% (76 cases); Tauc gap 13% low and 23% (31 cases, and 1 with no value). Over amorphous materials of all sorts, they were 1% high and 2% for 50 bond lengths, and 1% high and 13% for 53 coordination numbers. No formation energy or thermal conductivity was compared.", "properties": {"density": {"bar": "met", "least_change_taken_as_resolved": "12%"}, "Young's modulus": {"bar": "missed, with an error in a change of 21% (23% among films), against a bar of 11% and 64% for predicting no change", "least_change_taken_as_resolved": "26%"}, "refractive index": {"bar": "missed, with an error in a change of 4.1% among films, against a bar of 3.5% and 19% for predicting no change", "least_change_taken_as_resolved": "7%"}, "dielectric constant κ": {"bar": "missed, with an error in a change of 37% (45% among films), against a bar of 15% and 90% for predicting no change", "least_change_taken_as_resolved": "57%"}, "Tauc gap": {"bar": "missed, with an error in a change of 23%, against a bar of 9% and 39% for predicting no change", "least_change_taken_as_resolved": "26%"}, "mean bond length": {"bar": "missed, with an error in a change of 2.7% among films, against a bar of 2% and 22% for predicting no change", "least_change_taken_as_resolved": "4%"}, "mean coordination number": {"bar": "missed, with an error in a change of 13% (15% among films), against a bar of 10% and 69% for predicting no change", "least_change_taken_as_resolved": "17%"}}}, "known_limit": "In the comparison with measurements, five of nine films with much La or Zr had a calculated κ of 1.6 to 1.8 times the measured one, though two of LaLuO₃ had a third too little. So a rise in κ that comes from adding either may not be real.", "density_g_per_cm3": {"mean": 5.479, "standard_error": 0.053, "cells": 6}, "youngs_modulus_gpa": {"mean": 113.706, "standard_error": 4.964, "cells": 6}, "refractive_index": {"mean": 2.066, "standard_error": 0.009, "cells": 4}, "static_dielectric_constant": {"mean": 19.944, "standard_error": 0.411, "cells": 4}, "tauc_gap_ev": {"mean": 5.297, "standard_error": 0.034, "cells": 4}, "mean_coordination": {"mean": 6.384, "standard_error": 0.055, "cells": 6}, "mean_bond_length_angstrom": {"mean": 2.218, "standard_error": 0.002, "cells": 6}, "formation_energy_ev_per_atom": {"mean": -3.616, "standard_error": 0.008, "cells": 6}, "reuss_lower_bound_on_youngs_modulus_gpa": 91.909, "neighbours": {"Hf": {"O": {"number": 6.263, "median_distance_angstrom": 2.098}}, "O": {"Hf": {"number": 0.313, "median_distance_angstrom": 2.098}, "Sr": {"number": 0.789, "median_distance_angstrom": 2.571}, "Zr": {"number": 2.442, "median_distance_angstrom": 2.119}}, "Sr": {"O": {"number": 7.143, "median_distance_angstrom": 2.571}}, "Zr": {"O": {"number": 6.187, "median_distance_angstrom": 2.119}}}, "spectrum": {"note": "Near and below the gap it includes the defect states that so fast a quench leaves.", "photon_energy_ev": [4.3, 4.8, 5.3, 5.8, 6.3, 6.8, 7.3, 7.8, 8.3], "epsilon_2": [0.0, 0.0, 0.043, 0.483, 1.841, 3.812, 4.939, 5.495, 5.439]}, "notes_on_the_results": {"remarks": ["1 of the 6 melts showed Bragg peaks at first, and ended amorphous only when cooled again, faster.", "HSE06's highest filled and lowest empty levels at Γ, which may be a defect's, lie 5.29, 4.95, 5.07, 5.11 eV apart in the cells. It puts the six levels on each side of the gap 1.12 eV further apart, on average, than r²SCAN does.", "Tauc's line is fitted to the cells' mean r²SCAN spectrum of independent electrons, raised by that much, where α is 30,000 to 200,000 cm⁻¹. α first reaches 10,000 cm⁻¹ at 5.45 eV and 100,000 cm⁻¹ at 6.00 eV.", "The cells' own indices are 2.069, 2.044, 2.062, 2.090, and those cells' mean density is 5.494 g/cm³."]}, "run_times": ["melt and quench on the learned potential PET-MAD-S 1.6 (with VASP's single points, to correct its pressure), 6 runs (98 to 101 atoms): 7,107 to 9,900 s each on 4 vCPUs (AMD EPYC).", "r²SCAN+rVV10 relaxation in VASP, 6 runs (98 to 101 atoms): 303 to 739 s each on 16 vCPUs (AMD EPYC, Intel Xeon).", "r²SCAN response to a field in VASP, 4 runs (98 to 101 atoms): 1,187 to 2,457 s each on 16 vCPUs (AMD EPYC, Intel Xeon).", "r²SCAN+rVV10 force constants in VASP, 4 runs (98 to 101 atoms): 418 to 804 s each on 16 vCPUs (AMD EPYC, Intel Xeon).", "r²SCAN+rVV10 elastic constants in VASP, 6 runs (98 to 101 atoms): 769 to 1,696 s each on 16 vCPUs (AMD EPYC, Intel Xeon).", "HSE06 levels in VASP, 4 runs (98 to 101 atoms): 269 to 376 s each on 16 vCPUs (AMD EPYC).", "r²SCAN optical spectrum in VASP, 4 runs (98 to 101 atoms): 855 to 1,214 s each on 16 vCPUs (AMD EPYC)."]}